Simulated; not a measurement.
{"formula": "CoV2O6", "space_group": "P-1", "property": "surface energy and band edges", "of": {"face": "(1 0 0)", "termination": "2 O, with O at 0.11 Å, 2 V at 0.96 Å and 2 O at 1.72 Å beneath it as cut"}, "method": {"name": "r²SCAN+U (U = 2.3 eV on Co and 1 eV on V) on a slab, with HSE06 for the band edges that are marked so", "program": "dft", "known_error": "Magnets with a gap are untested, and on ten faces of other crystals ionisation energies were on average 0.8 eV too low in r²SCAN and 0.4 eV off in HSE06, and up to 1.7 and 1.1 too low. No slab in those tests had a U."}, "notes": ["The slab was started in the crystal's magnetic order, and no other was tried at the face.", "The band edges are the crystal's own, and leave out the face's states in the gap.", "The moments are sizes, for each element's outermost atoms, however deep those lie. Each is within a sphere whose radius is about 0.4 of its atom's shortest bond, so a change in that bond at the face changes the value by that alone.", "The cut isn't flat, but goes round some atoms.", "The cut breaks 9.6 Co–O (1.99 to 2.13 Å) and 6.4 V–O (2.11 to 2.13 Å) bonds per nm², for the two new faces together.", "The slab is bare and stoichiometric. A learned potential (PET-OMat) chose its cut and starting positions, from which r²SCAN+U relaxed it, with its middle held. A reconstruction may have been missed.", "The remaining notes are on the crystal's structure and ground state.", "In our tests on oxides, the gap in r²SCAN with a U missed measured ones by 0.5 eV on average, and was about as often too wide as too narrow.", "r²SCAN+U can choose the wrong magnetic order, or give one to a crystal that really has none."], "caution": "Some of these results are doubtful; see the notes after them.", "values": {"surface_energy_J_per_m2": 0.68, "ionisation_energy_eV": 8.24, "electron_affinity_eV": 6.35, "ionisation_energy_hse06_eV": 8.66, "electron_affinity_hse06_eV": 6.0, "gap_at_face_eV": 1.78, "filled_surface_states_above_valence_top_eV": 0.12, "tensile_surface_stress_averaged_over_directions_N_per_m": 0.5, "outer_atoms_move_out_from_slab_middle_A": {"O": 0.28}, "moment_within_spheres_of_topmost_atoms_μB": {"Co": 2.51}, "their_moment_within_spheres_in_the_crystal_μB": {"Co": 2.56}}, "structure": {"cell": {"a": 4.799, "b": 7.198, "c": 8.866, "alpha": 102.11, "beta": 90.15, "gamma": 93.88}, "sites": [["Co", "1a", 0, 0, 0], ["Co", "2i", 0.0137, 0.0143, 0.6671], ["V", "2i", 0.1196, 0.5823, 0.7632], ["V", "2i", 0.4545, 0.7121, 0.1066], ["V", "2i", 0.4583, 0.7122, 0.4687], ["O", "2i", 0.1076, 0.8211, 0.8009], ["O", "2i", 0.172, 0.8446, 0.1405], ["O", "2i", 0.173, 0.8438, 0.48], ["O", "2i", 0.2029, 0.5237, 0.2536], ["O", "2i", 0.2981, 0.5252, 0.5858], ["O", "2i", 0.2976, 0.5273, 0.9224], ["O", "2i", 0.3412, 0.1686, 0.3936], ["O", "2i", 0.3443, 0.1676, 0.9897], ["O", "2i", 0.3654, 0.2171, 0.7011]], "relaxed_in": "r²SCAN+U (U = 2.3 eV on Co and 1 eV on V)", "starting_structure": "a measured one from the Crystallography Open Database", "slab": {"atoms": 135, "thickness_A": 23.9, "surface_cell": {"a": 7.2, "b": 8.87, "gamma": 102.1}}}, "ground_state": {"method": "r²SCAN+U", "program": "dft", "energy_above_hull_meV_per_atom": 0, "magnetic_order": "ferromagnetic", "kind_of_order_is_decided_in_this_method": false}, "notes_on_the_results": {"notes": ["In HSE06 the crystal and the slab may have their open shells in different states, so its band edges are less sure.", "In the slab's middle, the orbitals that have a U started from the crystal's own filling. Near its faces they went on from a thinner slab's, which had started from that too. The free atoms were slightly shaken. Some or all of the outer Co ions ended in another filling than the crystal's. The outer ions' other fillings weren't searched, and one may lie lower.", "The remaining notes are on the crystal's structure and ground state.", "The magnetic order is undecided, since the lowest states are too close to rank with confidence."]}, "run_times": {"this_property": ["The learned potential PET-OMat, first guess at the structure, which DFT may not use (27 atoms): 13 s on 4 vCPUs (AMD EPYC).", "The learned potential PET-OMat, screening and relaxations of candidate slabs, 4 runs: from 2.9 min (at most 96 atoms, 1 face) to 10 min (at most 96 atoms, 12 faces) on 16 vCPUs (AMD EPYC), summing to 26 min.", "r²SCAN+U relaxation in a fixed cell, 11 runs (spin-polarised): from 64 s (27 atoms, 54 k-points, 7 steps) to 10 min (54 atoms, 8 k-points, cell with vacuum, 21 steps) on 16 vCPUs (AMD EPYC), summing to 46 min.", "r²SCAN+U single point, 15 runs (spin-polarised): from 18 s (27 atoms, 60 k-points) to 4.5 min (135 atoms, 9 k-points, cell with vacuum) on 16 vCPUs (AMD EPYC), summing to 23 min.", "r²SCAN+U single point with band energies, 5 runs (spin-polarised): from 13 s (27 atoms, 30 k-points, bands at 1 k-point) to 9.8 min (135 atoms, 9 k-points, bands at 20 k-points, cell with vacuum) on 16 vCPUs (AMD EPYC), summing to 28 min.", "HSE06 single point with band energies (27 atoms, 30 k-points, bands at 4 k-points, spin-polarised): 2.0 min on 16 vCPUs (AMD EPYC).", "HSE06 single point, 2 runs (54 atoms, 6 k-points, spin-polarised, cell with vacuum): 1.7 to 2.3 h each on 16 vCPUs (AMD EPYC).", "HSE06 single point, 2 runs (81 atoms, 4 k-points, spin-polarised, cell with vacuum): 4.3 to 7.1 h each on 32 vCPUs (AMD EPYC).", "HSE06 single point, with its SCF unconverged (81 atoms, 4 k-points, spin-polarised, cell with vacuum): 12 min on 32 vCPUs (AMD EPYC).", "Together these used 468 vCPU-hours.", "These runs were for 4 cuts of its faces together."]}}